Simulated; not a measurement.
{"formula": "NpAs", "space_group": "Pm-3m", "property": "Mössbauer parameters", "of": {"nucleus": "237Np"}, "method": {"name": "r²SCAN", "program": "dft", "known_error": "In our tests its isomer shifts missed 6 measured ones by 6 mm/s on average, of a range of 92."}, "notes": ["The parameters are for atoms at rest. They are calculated with harder PAW data than usual. Velocities are for the γ ray of 59.54 keV.", "The isomer shift is against NpAl₂, from the density at the nucleus by a straight line that is fitted to the measured shifts of 6 sites. So few sites, of which only one is in a metal, make the known error itself unsure. The one of Np(VI) was missed by 16 mm/s when it was left out of the fit.", "The remaining notes are on the crystal's structure and ground state.", "A real form can lie above another if it is made at high pressure or temperature. DFT can also misrank two forms, as r²SCAN puts rutile above anatase, and hcp Co above bcc.", "A partly filled 5f shell has several states in r²SCAN, and a calculation can end in one that is up to 0.1 eV per atom above the lowest, with another gap and another ranking of the magnetic orders. In our tests, r²SCAN's volumes for metals with moments on uranium, plutonium or americium ran from 6% too small to 15% too large.", "The ground state's moments on neptunium are the spins alone, without the orbital moments that spin–orbit coupling brings. The real moments on neptunium, and their order, may be quite different, and in many such metals they vanish.", "DFT can miss strong correlation in the 5f bands of neptunium, so the real states at the Fermi level may be quite different.", "r²SCAN can give a metal moments that are too large, or that the real one lacks, and can choose the wrong order."], "values": {"sites": {"Np": {"isomer_shift_mm_per_s": 8, "quadrupole_coupling_mm_per_s": 0}}}, "structure": {"cell": {"a": 3.583}, "sites": [["Np", "1a", 0, 0, 0], ["As", "1b", 0.5, 0.5, 0.5]], "relaxed_in": "r²SCAN", "starting_structure": "a calculated one from the Materials Project"}, "ground_state": {"method": "r²SCAN", "program": "dft", "energy_above_hull_meV_per_atom": 357, "magnetic_order": "ferromagnetic"}, "notes_on_the_results": {"notes": ["No hyperfine field is given, since at Np it usually comes mostly from the 5f electrons' orbital moment, which needs spin–orbit coupling.", "The remaining notes are on the crystal's structure and ground state.", "The crystal lies 357 meV per atom above another structure of this formula, a measured one (COD 1540223) in space group Fm-3m."]}, "run_times": {"this_property": ["r²SCAN single point with electric field gradients, 2 runs (2 atoms, spin-polarised, 800 eV cutoff): 88 s (8,788 k-points) and 3.0 min (21,296 k-points) on 4 vCPUs (AMD EPYC)."]}}